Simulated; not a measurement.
{"step": "N–H + H′₂ → N–H′ + HH′", "site": "a dangling bond on N, backed by two Si", "place": "2.4 Å into the amorphous Si₃N₄ from interface 2, the N face, (000-1), of GaN under Si₃N₄", "stack": "Si₃N₄ on the polar faces of GaN", "series": ["the step X–H + H′₂ → X–H′ + HH′ (X is the site's own atom), at the dangling bonds in a stack of Si₃N₄ on the polar faces of GaN", "X–H + H′₂ → X–H′ + HH′ (X is the site's own atom), at the dangling bond that H176 leaves in a stack of Si₃N₄ on the polar faces of Al₀.₂₅Ga₀.₇₅N, and in stacks of the same bonding, by the channel's share of Al"], "model": "The clean cell has 292 atoms and is 11.5 × 11.5 Å in the plane. It repeats 12 Å of GaN and 11 Å of amorphous Si₃N₄, with no vacuum. In the plane the GaN has r²SCAN's lattice constant (a = 3.184 Å). The film is one small network of about 3.0 g/cm³, which stands in for the glass. 10% of its atoms are H, which its band edges and permittivity leave out. Interface 1 has 13 Ga–N bonds to the film. Interface 2 has seven N–Si bonds to the film, with three threefold N atoms left unbonded to it. Both faces' bonding was chosen by counting electrons, to fill every bond and to offset the crystal's polarisation. In r²SCAN the highest filled level, which lies mostly on N in the film, is 0.4 eV over the channel's valence edge. The cell has one twofold N atom, five fourfold N atoms and one fivefold Si atom. The cell is one of 48 networks that were annealed by switching bonds under a model of springs, with 21 H atoms on chosen sorts of site. The learned potential PET-MAD relaxed the lowest, and r²SCAN chose among eight for a low energy, a clean gap, a small field in the channel and a usual density. The cell was aged until 47 anneals and pushes with PET-MAD proposed nothing that r²SCAN put 0.01 eV lower. r²SCAN then relaxed its atoms and its period. A real interface has many local structures, and this is only one.", "method": "Plane-wave PAW DFT in our DFT code, with waves that fade out about a cutoff of 510 eV and end at 561, the one k-point (¼, ¼, ¼) and 0.01 eV of Gaussian smearing. A model of springs sketched routes for this step, with its possible partners and the sides from which they meet. PET-MAD and another learned potential followed those, and proposed 2 routes. The meta-GGA r²SCAN took a single point at each one's top, and relaxed the ends of each, with all atoms free in a fixed lattice. It ran a climbing-image nudged elastic band of five inner images on 1 of them. The screened hybrid HSE06 then relaxed that route's ends and band again. The values in the double range-separated hybrid HISS are single points on HSE06's structures. The values in r²SCAN+rVV10 and the GGA RPBE are single points on r²SCAN's structures. The periodic images of each stage's fitted dipole are removed by this study's own model of layered dielectrics. Every functional's start, top and end were solved with a search for lower electronic states. This is one step at one site of one model, and another mechanism can be lower. The energies have no vibrations, tunnelling or temperature.", "known_errors": "Against 10 measured activation energies of H₂'s reaction with dangling bonds and of the H's loss, with zero-point terms, HSE06 was 0.35 eV off on average (16% of their size). That missed our marks, but beat predicting no change between like cases. The others' mean misses were: HISS 0.36 eV (17%), r²SCAN 0.39 eV (18%). At the Si and Ge of a channel, its barriers counted from H₂ in the gas were on average 0.33 eV too low (21%), and its energies to free an H atom 0.48 eV too high (18%). Some of the measured barriers count from H₂ dissolved in the oxide, which could move that first error by 0.1 eV (6%) either way. Those are all in Si, SiGe, SiC or SiO₂, and no other material's, passivant's or step's energy was checked. In 162 cases drawn at random, a wider search from another seed found a top over 0.1 eV lower in r²SCAN for 11, by up to 1.05 eV (65% of its barrier). In 124 cases, VASP's r²SCAN barrier on the same structures differed by 0.01 eV on average (0.9%).", "notes": ["In HSE06 and r²SCAN the program warned that an end may lie above its minimum, which would make the barrier from it too low.", "In HSE06 the path passes a well of at least 1.15 eV, so it is more than one step, and only one of its tops was climbed.", "In HSE06 the path dips at least 0.42 eV under its start on that side of the top, so the barrier from that dip is higher.", "In r²SCAN the path passes a well of at least 1.00 eV, so it is more than one step, and only one of its tops was climbed.", "In r²SCAN the path dips at least 0.23 eV under its start on that side of the top, so the barrier from that dip is higher."], "conventions": "The reaction energy is the end's less the start's. Each is this route's own local minimum, with the reactants or the products side by side, and their lowest form can lie well under it. Atoms keep their numbers in the clean stack, but for added ones and the site's own H, which follow those, and z runs across the layers. Each near atom is given in one periodic image, so a bond may cross the cell's edge. An IAO charge is an atom's charge in our DFT code's intrinsic atomic orbitals.", "bonds_in_HSE06": {"broken": ["N175–H293", "H294–H295"], "formed": ["N175–H294", "H293–H295"]}, "barrier_eV": {"HSE06": 1.1, "HISS": 1.22, "r²SCAN": 1.14, "r²SCAN+rVV10": 1.16, "RPBE": 1.11}, "reverse_barrier_eV": {"HSE06": 1.1, "HISS": 1.22, "r²SCAN": 1.14, "r²SCAN+rVV10": 1.16, "RPBE": 1.1}, "reaction_energy_eV": {"HSE06": 0.0, "HISS": 0.0, "r²SCAN": 0.0, "r²SCAN+rVV10": 0.0, "RPBE": 0.0}, "eV over the neutral passivated site alone and H₂ in the gas": {"start": {"HSE06": 0.43, "HISS": 0.34, "r²SCAN": 0.37, "r²SCAN+rVV10": 0.26, "RPBE": 0.83}, "top": {"HSE06": 1.53, "HISS": 1.56, "r²SCAN": 1.51, "r²SCAN+rVV10": 1.41, "RPBE": 1.93}, "end": {"HSE06": 0.43, "HISS": 0.34, "r²SCAN": 0.37, "r²SCAN+rVV10": 0.26, "RPBE": 0.83}}, "agreement_of_the_functionals": {"spread_of_the_barrier": "0.12 eV, or 11% of HSE06's barrier", "all_give_the_reaction_energy_one_sign": true}, "paths": {"HSE06": {"distance_along_it_angstrom": [0.0, 1.72, 3.19, 4.82, 6.2, 7.99, 10.32], "uncorrected_energy_eV": [0.0, 0.44, 0.73, -0.18, -0.42, 1.1, 0.0], "lengths_angstrom": {"N175–H293": [1.02, 1.02, 1.02, 1.01, 1.0, 1.37, 2.97], "N175–H294": [2.96, 2.89, 2.4, 1.06, 1.0, 1.04, 1.02], "H293–H295": [3.04, 3.28, 3.52, 2.74, 2.09, 0.94, 0.76], "H294–H295": [0.76, 0.76, 0.76, 1.36, 1.93, 2.32, 3.05]}}, "r²SCAN": {"distance_along_it_angstrom": [0.0, 1.79, 3.09, 4.58, 6.13, 7.83, 10.14], "uncorrected_energy_eV": [0.0, 0.38, 0.76, 0.45, -0.23, 1.14, 0.0], "lengths_angstrom": {"N175–H293": [1.02, 1.02, 1.02, 1.02, 1.01, 1.37, 2.95], "N175–H294": [2.95, 2.82, 2.44, 1.22, 1.01, 1.04, 1.02], "H293–H295": [3.02, 3.33, 3.53, 2.77, 2.1, 0.95, 0.76], "H294–H295": [0.76, 0.75, 0.75, 1.14, 1.99, 2.33, 3.02]}}}, "hydrogen's_vibrations_in_r²SCAN": {"moving_atoms_with_all_others_held": ["H293", "H294", "H295"], "harmonic_modes_per_cm": {"start": [325, 355, 660, 718, 791, 828, 1248, 3273, 4093], "top": ["742i", 734, 1029, 1058, 1294, 1412, 1569, 1844, 2922], "end": [324, 354, 660, 719, 791, 827, 1248, 3274, 4094]}, "zero_point_energy_to_add_eV": {"barrier": {"H": -0.027, "D": -0.019}, "reverse_barrier": {"H": -0.027, "D": -0.019}, "reaction_energy": {"H": 0.0, "D": 0.0}}}, "rates": {"about": "Estimates as (kT/h) exp(−barrier/kT), with any zero-point term above, and with no entropy or tunnelling. They are for atoms that already lie as at that end, so the supply of a reactant isn't in them. A barrier under 0.15 eV has none, nor has a path with no top between its ends, or an end that is held or that lies over a dip. The isotope ratio is from the harmonic partition functions of the modes above. An error of 0.1 eV is a factor of 18 at 125 °C, and of 6 at 400 °C.", "reverse at 125 °C": {"log10_per_second": {"HSE06": -0.7, "HISS": -2.2, "r²SCAN": -1.2, "r²SCAN+rVV10": -1.4, "RPBE": -0.7}, "spread_in_decades": 1.5, "rate_over_that_with_D_for_every_moving_H": 2.1}, "reverse at 400 °C": {"log10_per_second": {"HSE06": 5.1, "HISS": 4.2, "r²SCAN": 4.8, "r²SCAN+rVV10": 4.7, "RPBE": 5.1}, "spread_in_decades": 0.9, "rate_over_that_with_D_for_every_moving_H": 2.0}}, "electrons_in_HSE06": {"gap of GaN, eV": 3.21, "start": {"iao_charges": {"H293": 0.29, "H294": -0.07, "H295": 0.06, "N175": -0.98}}, "top": {"iao_charges": {"H293": 0.19, "H294": 0.3, "H295": -0.16, "N175": -0.92}}, "end": {"iao_charges": {"H293": -0.07, "H294": 0.29, "H295": 0.06, "N175": -0.98}}}, "ends_in_HSE06": {"start": [{"atom": "H293", "bonds_angstrom": {"N175": 1.018}}, {"atom": "H294", "bonds_angstrom": {"H295": 0.757}}, {"atom": "H295", "bonds_angstrom": {"H294": 0.757}}, {"atom": "N175", "bonds_angstrom": {"H293": 1.018, "Si209": 1.798, "Si224": 1.856}, "bond_angles_degrees": [105.0, 107.3, 137.2]}], "end": [{"atom": "H293", "bonds_angstrom": {"H295": 0.757}}, {"atom": "H294", "bonds_angstrom": {"N175": 1.018}}, {"atom": "H295", "bonds_angstrom": {"H293": 0.757}}, {"atom": "N175", "bonds_angstrom": {"H294": 1.018, "Si209": 1.798, "Si224": 1.856}, "bond_angles_degrees": [105.0, 107.3, 137.2]}]}, "near_atoms_in_HSE06_angstrom": {"start": {"H295": [-0.39, 1.17, 0.81], "H293": [-1.0, -1.33, -0.81], "Si216": [0.6, 0.53, -1.73], "H164": [0.78, -0.87, 1.5], "N256": [2.02, 0.35, -0.63], "N175": [-0.44, -2.17, -0.74], "H294": [-0.57, 0.56, 0.4], "N171": [-1.15, 0.37, -1.81], "H172": [-1.51, 1.16, -1.27], "N6": [0.74, -0.89, 2.52], "H162": [-2.39, -0.12, 1.46], "N292": [0.58, 2.25, -1.78], "Ga22": [-0.58, 0.42, 3.11], "N1": [-0.17, 2.16, 2.59], "Si224": [0.48, -2.27, -2.35], "N15": [-2.36, -0.12, 2.48], "Si209": [-1.29, -3.3, 0.37], "Si207": [-2.51, -0.25, -2.68], "N260": [-2.71, -1.76, -1.97], "N288": [1.44, -3.68, -2.01], "Si233": [-2.04, -3.02, -2.9], "N254": [-0.35, -4.71, 0.05], "Si190": [0.0, -4.88, -1.66]}, "top, those over 0.1 Å from the start": {"H295": [0.0, 0.0, 0.0], "H293": [-0.1, -0.91, -0.19], "Si216": [0.54, 0.5, -1.57], "N256": [2.14, 0.42, -0.63], "H294": [-1.33, -1.59, -1.04], "N171": [-1.2, 0.43, -1.96]}, "end, those over 0.1 Å from the start": {"H293": [-0.57, 0.56, 0.41], "H294": [-1.01, -1.33, -0.81]}}, "run_times": ["r²SCAN relaxation in our DFT code (292 atoms): 60 s on 16 vCPUs (AMD EPYC).", "r²SCAN single point with a search for lower states in our DFT code (292 atoms): 124 s on 16 vCPUs (AMD EPYC).", "sketches of the reaction's routes from a model of springs: 5 s on 2 vCPUs (AMD EPYC).", "searches for saddles and their ends with a learned potential, and not DFT (294 atoms): 52 s on one shared H100.", "r²SCAN single point in our DFT code, 2 runs (294 atoms): 54 to 68 s each on 16 vCPUs (AMD EPYC, Intel Xeon).", "r²SCAN relaxation of a reaction's end in our DFT code, 4 runs (294 atoms): 85 to 277 s each on 16 vCPUs (AMD EPYC, Intel Xeon).", "search of the reaction's routes with the learned potential PET-MAD (294 atoms): 1,399 s on 16 vCPUs (AMD EPYC).", "r²SCAN elastic band in our DFT code (294 atoms): 4,194 s on 16 vCPUs (Intel Xeon).", "r²SCAN relaxation of a reaction's end in our DFT code, 2 runs (294 atoms): 14 to 18 s each on one H100.", "r²SCAN single point with a search for lower states in our DFT code, 3 runs (294 atoms): 13 to 15 s each on one H100.", "HSE06 relaxation in our DFT code (292 atoms): 520 s on 16 vCPUs (AMD EPYC).", "HSE06 single point with a search for lower states in our DFT code (292 atoms): 599 s on 32 vCPUs (AMD EPYC).", "HSE06 relaxation of a reaction's end in our DFT code, 2 runs (294 atoms): 20 to 25 s each on one H100.", "HSE06 elastic band in our DFT code (294 atoms): 197 s on one H100.", "HSE06 single point with a search for lower states in our DFT code, 3 runs (294 atoms): 39 to 54 s each on one H100.", "HISS single point with a search for lower states in our DFT code, 3 runs (294 atoms): 57 to 60 s each on one H100.", "HISS single point with a search for lower states in our DFT code (292 atoms): 620 s on 32 vCPUs (AMD EPYC).", "RPBE single point with a search for lower states in our DFT code, 3 runs (294 atoms): 11 to 12 s each on one H100.", "RPBE single point with a search for lower states in our DFT code (292 atoms): 113 s on 16 vCPUs (AMD EPYC).", "r²SCAN+rVV10 single point with a search for lower states in our DFT code, 3 runs (294 atoms): 12 to 13 s each on one H100.", "r²SCAN+rVV10 single point with a search for lower states in our DFT code (292 atoms): 159 s on 16 vCPUs (AMD EPYC).", "r²SCAN displacements of hydrogen in our DFT code, 3 runs (294 atoms): 495 to 942 s each on 16 vCPUs (AMD EPYC)."]}